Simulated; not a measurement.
{"formula": "Sc8RuIr2", "space_group": "C2/m", "property": "Mössbauer parameters", "of": {"nucleus": "99Ru"}, "method": {"name": "r²SCAN", "program": "dft", "known_error": "In our tests its isomer shifts missed 11 measured ones by 0.06 mm/s on average, of a range of 1.9."}, "notes": ["The parameters are for atoms at rest. Velocities are for the γ ray of 89.4 keV. The coupling is eQVzz, for the excited level's tabulated quadrupole moment Q of +231 mb (Stone, IAEA, INDC(NDS)-0833, 2021).", "The isomer shift is against Ru metal, from the density at the nucleus by a straight line that is fitted to the measured shifts of 11 sites. Four of those are complex ions, which we calculated in salts of our own choice. We haven't compared this nucleus's calculated couplings with measured ones.", "Spin–orbit coupling is left out, which can move the gradients at and beside Ir. In our tests it moved some heavy elements' by next to nothing, and Bi's in Bi₂Se₃ by over half."], "values": {"sites": {"Ru": {"isomer_shift_mm_per_s": 0.22, "quadrupole_coupling_mm_per_s": 0.48, "Vzz_1e21_V_per_m2": 6.23, "asymmetry": 0.8, "Vzz_axis": "at 27° to its shortest bond (to Sc)"}}}, "structure": {"cell": {"a": 15.87, "b": 4.61, "c": 6.404, "beta": 108.51}, "sites": [["Sc", "4i", 0.0992, 0, 0.4524], ["Sc", "4i", 0.1653, 0, 0.956], ["Sc", "4i", 0.3012, 0, 0.7028], ["Sc", "4i", 0.4716, 0, 0.2087], ["Ru", "2a", 0, 0, 0], ["Ir", "4i", 0.3177, 0, 0.3094]], "relaxed_in": "r²SCAN", "starting_structure": "a calculated one from the Alexandria database"}, "ground_state": {"method": "r²SCAN", "program": "dft", "energy_above_hull_meV_per_atom": 41, "magnetic_order": "none"}, "notes_on_the_results": {"notes": ["By Löwdin's projections, Ru's d orbitals hold 7.64 electrons, and dxy + dx²−y² − (dxz + dyz)/2 − dz² is −0.01, with z along the axis of Vzz. These counts move charge from anions to cations, so they compare only between sites with like neighbours, and to about 0.03 electron. A positive imbalance makes Vzz more positive, but uneven p orbitals, which aren't counted, often outweigh it."]}, "run_times": {"this_property": ["r²SCAN single point with electric field gradients, 2 runs (11 atoms): 17 s (432 k-points) and 25 s (972 k-points) on 16 vCPUs (AMD EPYC).", "r²SCAN single point (11 atoms, 432 k-points): 16 s on 16 vCPUs (AMD EPYC).", "Together these used 15 vCPU-minutes."]}}